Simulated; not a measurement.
{"material": "amorphous Hf₅₂Sc₄₈ oxynitride with 50% N", "nominal_atomic_percent": {"Hf": 21.59, "N": 29.24, "O": 29.24, "Sc": 19.93}, "how_its_cells_were_made": "The learned potential PET-MAD-S 1.6 cooled 6 melts of about 100 atoms (starting temperature 4300 to 4500 K) at 96 to 290 K/ps, with its pressure corrected to DFT's, to 45% of their starting temperature, and then to 300 K in a few ps. VASP, in r²SCAN+rVV10 without spin, then relaxed each glass's atoms and volume at 0 K. Springs kept the hot anions from pairing. So fast a quench leaves more disorder than a real glass has, and the composition may really crystallise or unmix.", "cell": "Number 6 of 6. One cell's values scatter about the glass's.", "atoms_in_the_cell": {"Hf": 22, "N": 30, "O": 29, "Sc": 20}, "structure": {"method": "A learned potential's quench, last relaxed in r²SCAN+rVV10 by our DFT code.", "cubic_cell_side_angstrom": 10.845, "positions_angstrom": {"Hf": [[9.2, 6.6, 6.23], [6.9, 1.37, 5.35], [5.61, 10.74, 7.62], [3.41, 7.95, 3.05], [3.74, 2.26, 0.37], [4.57, 2.46, 3.33], [8.42, 3.64, 6.99], [4.51, 5.12, 1.44], [6.08, 10.43, 2.65], [0.99, 6.49, 8.34], [10.19, 3.85, 0.74], [8.97, 5.74, 9.38], [6.23, 5.36, 4.19], [8.42, 8.7, 8.44], [1.53, 3.54, 3.0], [3.69, 3.43, 6.43], [0.49, 0.88, 0.03], [0.64, 3.42, 8.56], [9.31, 9.41, 0.74], [2.88, 0.86, 8.45], [9.06, 9.99, 5.26], [8.58, 1.06, 9.09]], "N": [[7.06, 10.33, 6.05], [0.12, 5.19, 10.1], [9.89, 8.18, 4.98], [9.79, 10.31, 9.8], [1.73, 7.36, 6.66], [3.28, 3.42, 1.96], [5.34, 1.35, 1.52], [10.55, 10.72, 1.68], [2.55, 1.59, 4.07], [0.95, 1.62, 7.52], [10.79, 0.06, 4.59], [7.52, 7.65, 6.92], [0.38, 5.05, 2.15], [7.84, 7.56, 10.06], [10.08, 2.35, 9.92], [4.12, 1.43, 6.87], [7.47, 4.65, 8.54], [5.33, 0.76, 4.17], [2.24, 4.66, 7.86], [2.64, 9.59, 3.95], [5.06, 3.87, 10.63], [9.93, 7.31, 8.14], [4.17, 9.88, 9.08], [4.63, 9.36, 6.45], [7.71, 5.01, 5.73], [10.12, 4.67, 7.52], [7.26, 1.85, 7.52], [5.96, 3.99, 2.63], [9.9, 7.54, 1.32], [8.09, 6.05, 3.29]], "O": [[5.24, 3.47, 5.1], [2.06, 10.09, 6.88], [2.01, 7.71, 9.51], [2.17, 2.32, 9.84], [4.92, 4.27, 7.74], [2.52, 0.42, 0.95], [8.51, 2.52, 5.1], [7.98, 0.21, 3.68], [1.63, 7.15, 3.9], [0.6, 2.36, 1.56], [4.83, 6.89, 8.73], [2.98, 5.68, 0.23], [4.72, 1.44, 9.46], [1.57, 10.51, 9.57], [10.77, 2.82, 4.09], [5.84, 6.64, 0.9], [2.39, 8.12, 1.39], [4.32, 6.13, 3.22], [4.92, 9.41, 0.81], [8.78, 2.93, 2.16], [7.25, 1.8, 10.35], [9.37, 10.34, 7.26], [8.36, 4.8, 0.37], [5.42, 8.74, 3.51], [10.45, 5.49, 4.86], [5.33, 6.52, 5.63], [7.03, 10.23, 9.08], [2.46, 4.11, 4.89], [7.46, 10.07, 1.15]], "Sc": [[6.25, 5.98, 7.35], [10.21, 6.87, 3.26], [6.95, 3.08, 1.14], [6.07, 8.48, 5.49], [0.36, 10.4, 7.96], [5.77, 7.91, 10.28], [3.78, 5.2, 9.28], [7.87, 6.53, 1.3], [9.1, 4.18, 3.97], [2.92, 9.4, 10.74], [1.17, 8.81, 5.2], [0.88, 1.66, 5.4], [1.66, 0.09, 2.83], [6.08, 3.08, 8.96], [5.84, 0.12, 10.65], [1.55, 5.8, 5.38], [9.69, 1.26, 3.04], [3.65, 0.01, 5.23], [1.09, 6.5, 0.7], [3.36, 8.44, 7.72]]}}, "density": {"method": "The volume that VASP's r²SCAN+rVV10 gave after the learned potential's quench.", "known_error": "It was 4% from the measured density (root mean square) in 45 oxide glasses and dense films.", "g_per_cm3": 7.43}, "thermal_conductivity": {"method": "Calculated by the harmonic theory of Allen and Feldman, in r²SCAN+rVV10 without spin, by our plane-wave PAW DFT code. That relaxed the cell's atoms again at its volume, to 0.003 eV/Å, and found its force constants by perturbation theory, at 500 eV and Γ. They were interpolated to 4×4×4 wavevectors, with the long-ranged forces of the Born charges. A mode's diffusivity sums its couplings to the others by the heat flux, and we gave that sum's delta function a Gaussian's standard deviation of 1.1 meV, which is four spacings of the lower half of the modes. The modes have Bose–Einstein statistics, and the structure is frozen at every temperature. Anharmonicity, the long free paths of sound waves, any electrons' heat and a film's interfaces are left out.", "known_error": "It usually reads low, and it failed its check on films. For about 55 bulk oxide glasses at room temperature, it gave a median 0.8 of the measured value, and 0.65 to 1.1 for eight in ten. About a quarter of those were measured as diffusivities, which we multiplied by our own heat capacities. For 19 oxide and nitride films the median was 0.8 too, but that range was 0.5 to 1.6, and it predicted the changes between one laboratory's films no better than assuming none. In–Zn and In–Ga–Zn oxides read 0.45 to 0.75, and no oxide of Hf or Zr could be checked. Other temperatures are nearly unchecked, and the cold values can be much lower still, as Si₃N₄'s was at 100 K.", "at_300_k_w_per_m_k": 0.885, "along_x_y_and_z_at_300_k_w_per_m_k": [0.862, 0.824, 0.968], "by_temperature_w_per_m_k": {"100 K": 0.419, "150 K": 0.592, "200 K": 0.723, "250 K": 0.818, "300 K": 0.885, "400 K": 0.968, "500 K": 1.01, "600 K": 1.04}}, "dielectric_response": {"method": "Perturbation theory in r²SCAN+rVV10 by our DFT code, on a shifted 2×2×2 mesh, with the ions' part from the harmonic modes at Γ. One soft mode can dominate that part in a cell.", "known_error": "These weren't themselves checked against measurements. In 356 oxide cells both constants were a median 2% above those of a method in VASP, whose static constant erred by about 25% against measured oxides. That one was 1.6 to 1.8 times too high for five of nine films with much La or Zr, and only 0.4 to 0.6 of the four highest measured constants, those of Nb₂O₅, SrTa₂O₆, LaLuO₃ and a bismuth borate.", "electronic_dielectric_constant": 6.16, "static_dielectric_constant": 28.4, "mean_born_charges_e": {"Hf": 4.74, "N": -3.34, "O": -2.73, "Sc": 3.76}}, "notes_on_the_results": {"remarks": ["3 of the 6 melts showed Bragg peaks at first, and ended amorphous only when cooled again, faster."]}, "run_times": ["r²SCAN+rVV10 relaxation, perturbation theory with a field and Allen–Feldman sums in our DFT code (101 atoms): 839 s on 16 vCPUs (AMD EPYC)."]}